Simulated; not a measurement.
{"formula": "YScRu", "space_group": "I4mm", "property": "Bader charges", "method": {"name": "r²SCAN, with Bader's analysis of the density", "program": "our DFT code", "known_error": "In our tests on over 100 crystals, our DFT code's and VASP's mean charges of an element differed by 0.01 e in the median, and by about 0.3 e at most, in perchlorates, where our DFT code's match a calculation with all the electrons."}, "notes": ["A Bader charge is not an oxidation state: in a salt it's usually smaller, and in an alloy it also counts how the atoms share the space.", "Our own script averages the atoms' charges, and gives any maximum of the density on a bond between two like atoms of a non-metal or metalloid to those atoms.", "Electrons between the atoms, as in an electride, count as an atom's unless the density has a maximum there."], "caution": "The crystal's structure or ground state is in some doubt; see the notes after the results.", "structure": {"cell": {"a": 3.312, "c": 12.3}, "sites": [["Y", "2a", 0, 0, 0], ["Sc", "2a", 0, 0, 0.2573], ["Ru", "2a", 0, 0, 0.6419]], "relaxed_in": "r²SCAN", "starting_structure": "a calculated one from the Alexandria database"}, "values": {"mean_charges_e": {"Y": 1.24, "Sc": 1.2, "Ru": -2.44}, "mean_basin_volumes_Å3": {"Y": 19.6, "Sc": 15.5, "Ru": 32.4}}, "ground_state": {"method": "r²SCAN", "program": "our DFT code", "energy_above_hull_meV_per_atom": 51, "magnetic_order": "none"}, "notes_on_the_results": {"notes": ["The remaining notes are on the crystal's structure and ground state.", "Another structure of this formula, one from Alexandria in space group P-62m, lies 8 meV per atom below the crystal."]}, "run_times": {"this_property": ["Our DFT code, r²SCAN single point with Bader charges (3 atoms, 3,087 k-points): 33 s on 4 vCPUs (Intel Xeon)."]}}